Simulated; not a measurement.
{"formula": "RuSb2", "space_group": "Pnnm", "property": "band gap under pressure", "method": {"name": "r²SCAN, from cells of slightly less and more volume with the shape and atoms relaxed, at 0 K", "program": "dft", "known_error": "In our tests of r²SCAN on nine mostly stiff crystals without moments, the gap's dE/d ln V was on average 1.0 eV from the measured one and its dE/dP 7 meV per GPa, though a soft crystal's error per GPa can be many times that."}, "notes": ["The slopes leave out spin–orbit coupling, which can change them."], "caution": "Some of these results are doubtful; see the notes after them.", "structure": {"cell": {"a": 5.979, "b": 6.714, "c": 3.214}, "sites": [["Ru", "2a", 0, 0, 0], ["Sb", "4g", 0.1825, 0.3588, 0]], "relaxed_in": "r²SCAN", "starting_structure": "a measured one from the Crystallography Open Database"}, "values": {"gap_slope_with_pressure_meV_per_GPa": 0.3, "gap_slope_with_log_volume_eV": -0.04, "least_direct_gap_slope_with_log_volume_eV": -0.57, "hydrostatic_bulk_modulus_GPa": 124}, "ground_state": {"method": "r²SCAN", "program": "dft", "energy_above_hull_meV_per_atom": 0, "band_gap_eV": 0.15, "band_gap_with_spin_orbit_eV": 0.18, "magnetic_order": "none"}, "notes_on_the_results": {"notes": ["With 1% less and more volume (steps of 0.01 in ln V), and the shape and atoms relaxed, the pressure changes by +1.27 and −1.21 GPa, which is a bulk modulus of 124 GPa. Each 1% of volume changes a by 0.24%, b by 0.29% and c by 0.46%.", "The r²SCAN gap changes by 0 meV when squeezed and by −1 meV when stretched, so dE/d ln V is −0.04 eV and dE/dP is 0.3 meV per GPa.", "The least direct gap changes by +5 meV when squeezed and by −6 meV when stretched, so its dE/d ln V is −0.57 eV and its dE/dP is 4.6 meV per GPa.", "A slope of under 1 eV in the volume is within the method's error, so even its sign is unsure.", "The remaining notes are on the crystal's structure and ground state.", "In r²SCAN, a gap as narrow as this crystal's is often half the real one, or less."]}, "run_times": {"this_property": ["r²SCAN relaxation in a fixed cell, 6 runs (6 atoms, 300 k-points): from 10 s (1 step) to 31 s (5 steps) on 4 vCPUs (AMD EPYC), summing to 2.0 min.", "r²SCAN single point with band energies, 3 runs (6 atoms, 168 k-points, bands at 170 k-points): 22 s each on 4 vCPUs (Intel Xeon), summing to 66 s.", "Together these used 12 vCPU-minutes."]}}